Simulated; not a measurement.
{"formula": "SrZnF5", "space_group": "C2/c", "property": "refractive index and optical absorption", "method": {"name": "r²SCAN by independent particles, moved to HSE06's gap, without excitons, local fields, phonons or spin–orbit coupling", "program": "dft", "known_error": "We have no test on magnets, and in our tests on 54 other crystals with direct gaps over 1.2 eV, it missed the refractive index measured below the gap by 3% on average."}, "notes": ["The onsets share the error of HSE06's gap. We have no test on such magnets, and in our tests on 44 magnetic insulators of 3d metals HSE06 missed the measured gap by 0.7 eV on average.", "The remaining notes are on the crystal's structure and ground state.", "r²SCAN can choose the wrong magnetic order, or give one to a crystal that really has none."], "caution": "Some of these results are doubtful; see the notes after them.", "structure": {"cell": {"a": 9.33, "b": 6.565, "c": 8.013, "beta": 115.43}, "sites": [["Sr", "4e", 0, 0.4487, 0.25], ["Zn", "4a", 0, 0, 0], ["F", "4e", 0, 0.069, 0.25], ["F", "8f", 0.008, 0.291, 0.9721], ["F", "8f", 0.2166, 0.013, 0.6098]], "relaxed_in": "r²SCAN", "starting_structure": "a calculated one from the Alexandria database"}, "values": {"refractive_index_at_long_wavelengths": 1.88, "electronic_permittivity": 3.54, "refractive_index_at_589_nm": 2.15, "refractive_index_at_589_nm_by_polarisation": {"along c": 0.51, "perpendicular to the bc plane": 2.8, "along b": 3.14}, "birefringence_at_long_wavelengths": 0.187, "birefringence_at_589_nm": 2.637, "abbe_number": null, "onset_of_direct_absorption_at_1_per_μm_eV": 1.58, "onset_above_band_gap_eV": 0.16, "onset_of_direct_absorption_at_10_per_μm_eV": 1.61, "direct_absorption_at_589_nm_per_μm": 12, "efficiency_of_an_ideal_solar_cell_0.5_μm_thick_by_direct_absorption_percent": 27.4}, "ground_state": {"method": "r²SCAN", "program": "dft", "energy_above_hull_meV_per_atom": 59, "magnetic_order": "antiferromagnetic"}, "notes_on_the_results": {"notes": ["Every transition is moved up by 1.20 eV, which makes the least direct gap 1.42 eV, as in HSE06. That is also its band gap.", "The transition across r²SCAN's least direct gap is forbidden or nearly so: its Kane energy 2|p|²/m is under 0.01 eV. The first transition at that point whose mean Kane energy is 1 eV or more lies 2.76 eV higher.", "Some polarisation reaches 1 per μm at 1.56 eV, and at 1.96 eV all of them do, a spread of 0.40 eV. The first polarisation lies along c and the last along b, 90° apart.", "Up to 8 eV, the mean ε₂, smoothed, has peaks of 4.4 at 1.7 eV, 4.2 at 2.2 eV and 7.6 at 4.2 eV.", "Light of 589 nm lies above the direct gap, so the index there is the real part of a complex one, which we haven't tested and which can change fast with the wavelength. The mean index doesn't rise from 656 nm to 486, where it is 1.90 and 1.37, so it has no Abbe number.", "The mean indices, the absorption, its onsets and the efficiency are from n and k averaged over the three principal polarisations, whose permittivities are the eigenvalues of the complex tensor. The electronic permittivity is the mean of those eigenvalues in the static limit, and so needn't be the mean index squared. At 589 nm the three polarisations have indices of 0.51, 2.80 and 3.14, and coefficients 4πk/λ of 26, 6.2 and 4.7 per μm. The onsets that are given for single polarisations are for linear ones, which needn't be these. Where the polarisations differ much, a real film or powder can be far from their mean, depending on its grains' size and orientation. Strong transitions at lower photon energies push at least one polarisation's ε₁ near or below zero there. Local fields and those transitions' lifetimes would move and weaken that resonance, so the values at this wavelength are only rough.", "Sunlight (AM1.5G) offers 32.1 mA/cm² above the band gap of 1.42 eV, of which a film 500 nm thick on a mirror, with no reflection at its front, absorbs 26.6. With only the radiative loss of a perfect absorber with that gap, a film's efficiency would be 27.4%. That is as uncertain as the absorption near the edge.", "At photon energies where a polarisation has a negative ε₁ and an ε₂ under 0.05, it reflects light and hardly absorbs it, so its k counts as zero in the absorption, the onsets and the efficiency.", "The shift exceeds the gap that it corrects, so the strength of the absorption near the edge is uncertain. Where that absorption is strong, the index is uncertain too, even at long wavelengths. In a magnet one shift for all transitions is crude, and those within an ion's own shell, which colour many such crystals, are missing.", "The remaining notes are on the crystal's structure and ground state.", "In r²SCAN, a gap as narrow as this crystal's is often half the real one, or less."]}, "run_times": {"this_property": ["HSE06 single point with band energies (28 atoms, 24 k-points, bands at 7 k-points, spin-polarised): 57 s on 32 vCPUs (AMD EPYC).", "r²SCAN single point with independent-particle optics, 2 runs (28 atoms, 192 k-points, spin-polarised): 3.5 min (1 k-point for the optics, 53 empty bands) and 1.8 h (111 empty bands) on 16 vCPUs (AMD EPYC).", "Together these used 31 vCPU-hours."]}}